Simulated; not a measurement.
{"formula": "Cs2InCmI6", "space_group": "Fm-3m", "property": "band gap", "method": {"name": "HSE06, without phonons or spin–orbit coupling, but for the values that name the coupling", "program": "dft", "known_error": "We have no test on such magnets, and in our tests on four magnetic dioxides of actinides HSE06 missed the measured gap by 0.3 eV on average."}, "notes": ["That is with the moments along c, and is only an estimate, since a magnet's band edges may be other states in the two methods.", "The remaining notes are on the crystal's structure and ground state.", "Nearly all the compounds of Cm from which the hull is built are copies of like elements' compounds, so a missing competing phase is likelier than usual.", "r²SCAN+rVV10 can choose the wrong magnetic order, or give one to a crystal that really has none."], "caution": "The crystal's structure or ground state is in some doubt; see the notes after the results.", "values": {"band_gap_eV": 2.61, "gap_type": "direct", "valence_top_at": "L", "conduction_bottom_at": "L", "least_direct_gap_eV": 2.61, "band_gap_with_spin_orbit_eV": 2.38}, "structure": {"cell": {"a": 12.6}, "sites": [["Cs", "8c", 0.25, 0.25, 0.25], ["In", "4a", 0, 0, 0], ["Cm", "4b", 0.5, 0.5, 0.5], ["I", "24e", 0.258, 0, 0]], "relaxed_in": "r²SCAN+rVV10", "starting_structure": "a guess, made by putting other elements into another crystal's structure, with its cell estimated from like compounds, by learned potentials and a fit to DFT's volumes"}, "ground_state": {"method": "r²SCAN+rVV10", "program": "dft", "energy_above_hull_meV_per_atom": 60, "band_gap_eV": 1.7, "band_gap_with_spin_orbit_eV": 1.47, "magnetic_order": "ferromagnetic", "kind_of_order_is_decided_in_this_method": false}, "notes_on_the_results": {"notes": ["Both edges belong to the majority spin.", "The gap with spin–orbit coupling is HSE06's, less the 0.23 eV that the coupling takes from the gap in r²SCAN+rVV10 on this structure.", "The remaining notes are on the crystal's structure and ground state.", "The magnetic order is undecided, since the lowest states are too close to rank with confidence.", "The gap depends on the order: in r²SCAN+rVV10 and on the same k-points, another state, with opposed spins and no net moment, has a gap that is 0.07 eV wider."]}, "run_times": {"this_property": ["HSE06 single point with band energies (10 atoms, 16 k-points, bands at 2 k-points, spin-polarised): 59 s on 16 vCPUs (AMD EPYC)."]}}